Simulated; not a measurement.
{"formula": "SrMnNb2N4", "space_group": "Cmcm", "property": "band gap", "method": {"name": "HSE06, without phonons or spin–orbit coupling", "program": "dft", "known_error": "In our tests HSE06 left no gap in two magnets that are measured to have one of about 1 eV or more."}, "notes": ["The calculation keeps the crystal's symmetry, so it could miss a gap that needs orbitals or charges to order, or atoms to pair.", "The remaining notes are on the crystal's structure and ground state.", "r²SCAN can give a metal moments that are too large, or that the real one lacks, and can choose the wrong order."], "caution": "The crystal's structure or ground state is in some doubt; see the notes after the results.", "structure": {"cell": {"a": 3.204, "b": 10.977, "c": 10.956}, "sites": [["Sr", "4c", 0, 0.0993, 0.25], ["Mn", "4c", 0, 0.8305, 0.25], ["Nb", "8f", 0, 0.3698, 0.0458], ["N", "4a", 0, 0, 0], ["N", "4c", 0, 0.4262, 0.25], ["N", "8f", 0, 0.2698, 0.6077]], "relaxed_in": "r²SCAN", "starting_structure": "a calculated one from the Alexandria database"}, "values": {"band_gap_eV": 0.0}, "ground_state": {"method": "r²SCAN", "program": "dft", "energy_above_hull_meV_per_atom": 83, "band_gap_eV": 0.0, "magnetic_order": "antiferromagnetic"}, "notes_on_the_results": {"notes": ["The valence and conduction bands overlap, by at least 0.06 eV.", "The remaining notes are on the crystal's structure and ground state.", "In its magnetic order, a distortion strains the crystal by up to 0.4% and shifts atoms by up to 0.08 Å, which is averaged out in the structure that is given.", "The ground state's bands, in r²SCAN, touch or overlap only slightly, and that functional can close a real gap."]}, "run_times": {"this_property": ["HSE06 single point with band energies, 2 runs (32 atoms, 40 k-points, bands at 11 k-points, spin-polarised): 3.1 to 4.3 min each on 32 vCPUs (Intel Xeon).", "PBEsol+U single point, 5 runs (32 atoms, 8 k-points, spin-polarised): 18 to 37 s each on 4 vCPUs (Intel Xeon), summing to 2.4 min.", "PBEsol+U search for the lowest filling of the orbitals (32 atoms, 8 k-points, spin-polarised, light settings): 15 min on 4 vCPUs (Intel Xeon).", "Together these used 5.1 vCPU-hours."]}}